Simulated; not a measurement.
{"step": "CH4* → CH3* + H*", "face": "RuAl(100)", "about": "Part of a network of reactions for the thermal atomic layer deposition of RuAl on itself. The slab was cut from the crystal at rev-vdW-DF2's lattice (a = 2.993 Å), and is 8.8 Å thick, with its lowest 57% of atoms held and Al outermost. In rev-vdW-DF2 it had the lowest surface energy of 8 endings of 5 low-index faces that aren't polar, each in its smallest cell, at chemical potentials midway between those of the film's equilibria with its two neighbouring solids. In rev-vdW-DF2's tests of this slab with Cl, CO and an adatom, a finer k-mesh than the energies' moved an energy of adsorption by up to 0.02 eV (0.9%), a wider cell (where the site was the same) by 0.02 eV (0.9%), and more held layers by 0.02 eV (1.2%), where the percentages are of those energies' mean size.", "method": "Plane-wave PAW DFT in our DFT code. rev-vdW-DF2 made the structures and vibrations, from starts that learned potentials proposed, and r²SCAN+rVV10, optB88-vdW and RPBE are single points on those structures. optB88-vdW is close kin to rev-vdW-DF2, so their agreement shows little, and RPBE has no dispersion, so it binds large fragments too weakly. A star marks what is adsorbed. Each fragment is alone in its cell on a clean face, where a film that grows is crowded and rough. Energies are electronic, with no zero-point energy unless they say so. The slab is Al48Ru36, with its lowest 48 atoms held, in a cell of 1.07 nm² by 25 Å, with a dipole correction. Its k-mesh is 2×2 shifted for structures and 3×3 for energies, which are extrapolated from a Gaussian smearing of 0.2 eV. Each energy had a search for lower electronic states. rev-vdW-DF2's also tested for a magnet, and the other methods have spin only where it found one. Wavenumbers are with the slab held still, so by the reduced mass the stretch of a bond to one of its atoms is too low, by up to about half where that atom is much the lighter. Reactants and products are each at their lowest found, and apart, from runs that aren't among those timed here. Free molecules and solids were relaxed in rev-vdW-DF2 too, in cells and meshes of their own, and each method has one cutoff for them and the slab. Atoms count as bonded within 1.22 times the sum of their covalent radii plus 0.1 Å, and hollows of different stacking aren't told apart.", "search": "The learned potential PET-MAD began 18 scans and 40 guesses with the bonds half made, and refined the lowest, which it also tried at 24 other places. Another learned potential climbed from 32 copies of the lowest tops. DFT tried 3 of the lowest paths, and a lower one may exist. Moves between sites and conformers are taken to be faster than the step. One calculator jumped between all these structures, which is the likely cause of any warning on its trajectory's energy.", "known_errors": ["Against 15 barriers of small molecules on Ru, Rh, Ir and NiAl, derived from measurements (three are those of functionals that match molecular beams, one of them RPBE), the mean absolute error was 0.41 eV (46% of the mean size) in rev-vdW-DF2, 0.50 (55%) in r²SCAN+rVV10, 0.35 (39%) in optB88-vdW and 0.16 (18%) in RPBE. On average rev-vdW-DF2 put the 7 from the gas 0.56 eV (77%) too low, the 5 splittings on the surface 0.29 eV (31%) too low and the 3 recombinations 0.28 eV (22%) too high. In rev-vdW-DF2, 29 differences between them of over 0.2 eV (0.87 on average) were 58% off, and 86% had the right sign. So rev-vdW-DF2 missed our pass mark (0.2 eV and 25%, with differences under 50% off and 85% right in sign). RPBE met it. Trends between faces are barely tested. No measured case had a halogen, a precursor or a large ligand, or was on Mo or a silicide.", "A random 162 steps were searched again on PET-MAD alone, about three times as hard and from another seed. In rev-vdW-DF2 its top was over 0.1 eV lower (about 14% of a typical barrier) in 24, and that much higher in 11. Only 10 of the lower ones were converged saddles that lead to the products, and those were at most 0.5 eV lower.", "As a test of the program alone, VASP made r²SCAN+rVV10 single points on the same structures for 1099 steps of smaller fragments without spin. Its barriers differed from our DFT code's by a mean 0.004 eV (0.6% of their mean size), and by at most 0.03."], "outcome": "The top is a saddle that was converged on DFT's forces, with a negative curvature along its mode. DFT relaxations from its two sides gave the structures before and after it. Those could stop at 0.05 eV/Å, so either may be a shelf and no true minimum.", "top_above_the_reactants_eV": {"rev-vdW-DF2": 1.49, "r²SCAN+rVV10": 1.54, "optB88-vdW": 1.56, "RPBE": 1.74, "range": "0.25 eV, 16% of their mean size (0.07 eV without RPBE)"}, "top_above_the_free_molecule_eV": {"rev-vdW-DF2": 1.38, "r²SCAN+rVV10": 1.41, "optB88-vdW": 1.41, "RPBE": 1.78, "range": "0.40 eV, 27% of their mean size (0.03 eV without RPBE)", "signs": "agree"}, "reaction_energy_eV": {"rev-vdW-DF2": 0.03, "r²SCAN+rVV10": 0.25, "optB88-vdW": -0.07, "RPBE": 0.14, "range": "0.32 eV, 261% of their mean size (0.32 eV without RPBE)", "signs": "differ"}, "rates": {"about": "By transition-state theory, at kT/h over the highest in free energy of the top and the two sides, with no tunnelling, diffusion or count of equivalent paths. Where two fragments meet, a constant is per site, and is to be multiplied by both coverages. The adsorbate's atoms vibrate harmonically on a rigid slab, with imaginary modes and those under 50 cm⁻¹ raised to that, which understates the entropy of what is loosely bound.", "°C": [200, 300, 400], "forward": {"rev-vdW-DF2_zero_point_change_to_the_top_eV": -0.15, "rev-vdW-DF2_prefactor_over_the_top_at_300_°C_per_s": "2.1e+10", "log10_rate_constant_per_s": {"rev-vdW-DF2": [-4.0, -1.5, 0.2], "r²SCAN+rVV10": [-4.5, -1.9, -0.1], "optB88-vdW": [-4.7, -2.1, -0.3], "RPBE": [-6.6, -3.7, -1.6], "range": [2.6, 2.2, 1.8], "range_without_RPBE": [0.7, 0.6, 0.5]}}, "backward": {"rev-vdW-DF2_zero_point_change_to_the_top_eV": -0.03, "rev-vdW-DF2_prefactor_over_the_top_at_300_°C_per_s": "3.6e+12", "log10_rate_constant_per_s": {"rev-vdW-DF2": [-2.7, 0.0, 1.8], "r²SCAN+rVV10": [-0.8, 1.5, 3.2], "optB88-vdW": [-4.5, -1.5, 0.6], "RPBE": [-4.2, -1.3, 0.8], "range": [3.7, 3.0, 2.6], "range_without_RPBE": [3.7, 3.0, 2.6]}}, "from_the_gas": {"about": "Of an ideal gas that is trapped at every collision, and then either leaves or takes this step, on 15 sites a nm².", "collisions_per_site_and_s_at_10_Pa": [20000.0, 18000.0, 17000.0], "log10_chance_per_collision": {"rev-vdW-DF2": [-15.4, -13.0, -11.2], "r²SCAN+rVV10": [-15.8, -13.3, -11.5], "optB88-vdW": [-15.8, -13.3, -11.5], "RPBE": [-19.7, -16.5, -14.2], "range": [4.3, 3.5, 3.0], "range_without_RPBE": [0.4, 0.3, 0.3]}}}, "in_rev-vdW-DF2": {"apart": {"CH4*": "no bond to the slab", "CH3*": "C to 1 Al", "H*": "H to 1 Al"}, "along_the_path": {"before": {"eV_against_the_top_on_the_structures_mesh": -1.48, "parting_C1–H3_Å": 1.1, "bonded": "no bond to the slab"}, "top": {"eV_against_the_top_on_the_structures_mesh": 0.0, "parting_C1–H3_Å": 1.52, "bonded": "C to 1 Al; H to 1 Al"}, "after": {"eV_against_the_top_on_the_structures_mesh": -1.35, "parting_C1–H3_Å": 2.77, "bonded": "C to 1 Al; H to 1 Ru"}}, "at_the_top": {"bonds_to_the_slab_Å": {"C1–Al(s)": [2.21], "H3–Al(s)": [1.77]}, "own_bonds_Å": {"C1–H2": 1.11, "C1–H4": 1.1, "C1–H5": 1.1}, "bader_charge_e": -0.6, "bader_charges_e": {"C1": -0.48, "H2": 0.01, "H3": -0.12, "H4": -0.01, "H5": -0.0}, "work_function_eV": {"clean": 3.36, "with_it": 3.34}, "largest_move_of_a_slab_atom_Å": 0.16, "wavenumbers_cm-1": "1371i 97 125 144 344 479 674 893 1138 1379 1386 1463 2877 2967 3014", "structure_Å": "C1 0.00 0.00 2.25; H2 1.06 0.07 2.56; H3 -0.86 -0.18 1.01; H4 -0.53 0.87 2.66; H5 -0.39 -0.92 2.70; Al(s) 0.66 0.12 0.14"}}, "notes": ["No barrier was sought between the gas and its adsorbed state."], "run_times": ["a search for a fragment's poses with the learned potential PET-MAD (89 atoms): 87 s on 16 vCPUs (AMD EPYC).", "a search for a step's saddles with the learned potential PET-MAD (89 atoms): 787 s on 16 vCPUs (AMD EPYC).", "rev-vdW-DF2 search for a saddle and its ends in our DFT code, with the learned potential PET-MAD choosing the steps (89 atoms): 798 s on 16 vCPUs (AMD EPYC).", "rev-vdW-DF2 relaxation of a slab in our DFT code (84 atoms): 28 s on 16 vCPUs (AMD EPYC).", "rev-vdW-DF2 single point on a slab in our DFT code, with a search for lower electronic states, 3 runs (84 to 89 atoms): 19 to 323 s each on 16 vCPUs (AMD EPYC).", "r²SCAN+rVV10 single point on a slab in our DFT code, with a search for lower electronic states, 2 runs (84 to 89 atoms): 89 to 187 s each on 16 vCPUs (AMD EPYC).", "optB88-vdW single point on a slab in our DFT code, with a search for lower electronic states, 2 runs (84 to 89 atoms): 42 to 59 s each on 16 vCPUs (AMD EPYC).", "RPBE single point on a slab in our DFT code, with a search for lower electronic states, 2 runs (84 to 89 atoms): 21 to 51 s each on 16 vCPUs (AMD EPYC).", "searches for saddles and their ends with a learned potential, and not DFT (89 atoms): 15 s on one shared H100.", "rev-vdW-DF2 force constants of an adsorbate by finite differences in our DFT code (89 atoms): 502 s on 16 vCPUs (AMD EPYC)."]}